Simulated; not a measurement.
{"material": "amorphous Y₀.₈Sc₀.₂O₀.₉₁N₀.₃₉ on 4H-SiC", "family": "amorphous insulators on GaN and silicon carbide", "design": {"channel": "4H-SiC", "host": "Y", "guest": "Sc", "share": 0.2, "nitrogen": 0.3}, "what": "one periodic stack of amorphous Y₀.₈Sc₀.₂O₀.₉₁N₀.₃₉ and 4H-SiC(0001), with two interfaces", "formula": "Sc8Y33C120H24N19O45Si120", "method": "Quenched from the melt with the learned potential PET-MAD, and partly relaxed in r²SCAN with the channel's inner planes held. The barriers use this stack's line-up, HSE06 edges for the channel, and dielectric-dependent PBE0 edges for the vibrating glass. The channel is two mirrored halves, whose backs are capped with hydrogen and face each other across a gap.", "check_against_measurements": {"summary": "Barriers for holes were compared with 18 photoemission values from three groups, mostly of simple oxides on GaN. A change of insulator within one group's values was 0.63 eV off, against 1.03 eV for predicting no change, but among the metal oxides alone it was hardly better than predicting no change. Barriers for electrons failed the same check (1.6 eV off, no better than no change), and oxynitrides, the interface's own dipole and the other properties are unchecked.", "properties": {"barrier for holes": {"bar": "missed, with an error in a change of 0.63 eV, where 0.5 was allowed and predicting no change gives 1.03", "least_change_taken_as_resolved": "0.65 eV"}}, "failed": {"barrier for electrons": "an error in a change of 1.63 eV, against a bar of 0.50 and 1.60 for predicting no change"}}, "known_limit": "Against 12 measured cases on GaN and SiC, ten of this method's conduction edges were within about 0.8 eV, as often high as low. MgO's was about 3 eV too low, and that of an oxide of Al and Ti 1.5 eV too high. So a change in the barrier for electrons between insulators was no better than predicting none.", "caveats": ["By our own rule, a cell is partly crystallised if its cations' strongest Bragg peak is over half a perfect crystal's. Glassy ones have 0.15 to 0.4 of it, and some lie between.", "The hybrid's gaps of these glasses can miss those of real films by about 2 eV either way. Silica's is 9.9 eV against a measured 8.9 (Afanas'ev and Stesmans, 2000), and MgO's barriers on GaN are 2.3 eV for holes and 0.1 for electrons, against a measured 1.2 and 2.8 (Supardan and colleagues, 2019)."], "quench_ps": 13.8, "partly_crystallised": false, "strongest_bragg_peak_of_the_cations": 0.343, "barriers_ev": {"electrons": 0.503, "holes": -0.07}, "r2scan_gap_at_one_k_point_ev": 0.067, "largest_force_left_ev_angstrom": 0.258, "structure_from_learned_potential": {"lattice_angstrom": [[9.228, 5.328, 0.0], [-9.228, 5.328, 0.0], [0.0, 0.0, 46.978]], "sites_fractional": [["Si", 0.998, 0.5004, 0.5827], ["Si", 0.1671, 0.8277, 0.5836], ["Si", 0.0011, 0.0018, 0.586], ["Si", 0.1664, 0.3386, 0.5866], ["Si", 0.3415, 0.6727, 0.5837], ["Si", 0.3326, 0.1692, 0.5827], ["Si", 0.5016, 0.5028, 0.5855], ["Si", 0.6707, 0.8435, 0.5869], ["Si", 0.498, 0.0041, 0.5826], ["Si", 0.6668, 0.3359, 0.5835], ["Si", 0.8342, 0.6721, 0.5847], ["Si", 0.8338, 0.1686, 0.5811], ["C", 0.1688, 0.6645, 0.5698], ["C", 0.3305, 0.0, 0.5696], ["C", 0.166, 0.1706, 0.5711], ["C", 0.3349, 0.5021, 0.5711], ["C", 0.5038, 0.84, 0.5702], ["C", 0.5013, 0.3359, 0.5702], ["C", 0.6672, 0.6719, 0.5717], ["C", 0.8362, 0.0021, 0.5701], ["C", 0.6661, 0.1697, 0.5698], ["C", 0.8319, 0.5032, 0.5703], ["C", 0.0021, 0.8351, 0.5709], ["C", 0.0013, 0.3365, 0.5697], ["Si", 0.1672, 0.6661, 0.5298], ["Si", 0.3323, 0.9996, 0.5297], ["Si", 0.166, 0.1674, 0.5306], ["Si", 0.3333, 0.4999, 0.5306], ["Si", 0.501, 0.8343, 0.5301], ["Si", 0.5003, 0.3342, 0.53], ["Si", 0.6666, 0.668, 0.5309], ["Si", 0.8339, 0.0001, 0.5302], ["Si", 0.6668, 0.1671, 0.5295], ["Si", 0.8327, 0.5008, 0.53], ["Si", 0.0001, 0.834, 0.5305], ["Si", 0.0006, 0.3334, 0.5298], ["C", 0.1667, 0.5, 0.5165], ["C", 0.3333, 0.8333, 0.5165], ["C", 0.1667, 1.0, 0.5165], ["C", 0.3333, 0.3333, 0.5165], ["C", 0.5, 0.6667, 0.5165], ["C", 0.5, 0.1667, 0.5165], ["C", 0.6667, 0.5, 0.5165], ["C", 0.8333, 0.8333, 0.5165], ["C", 0.6667, 1.0, 0.5165], ["C", 0.8333, 0.3333, 0.5165], ["C", 0.0, 0.6667, 0.5165], ["C", 0.0, 0.1667, 0.5165], ["Si", 0.1667, 0.5, 0.4762], ["Si", 0.3333, 0.8333, 0.4762], ["Si", 0.1667, 1.0, 0.4762], ["Si", 0.3333, 0.3333, 0.4762], ["Si", 0.5, 0.6667, 0.4762], ["Si", 0.5, 0.1667, 0.4762], ["Si", 0.6667, 0.5, 0.4762], ["Si", 0.8333, 0.8333, 0.4762], ["Si", 0.6667, 1.0, 0.4762], ["Si", 0.8333, 0.3333, 0.4762], ["Si", 0.0, 0.6667, 0.4762], ["Si", 0.0, 0.1667, 0.4762], ["C", 0.1667, 0.6667, 0.4627], ["C", 0.3333, 0.0, 0.4627], ["C", 0.1667, 0.1667, 0.4627], ["C", 0.3333, 0.5, 0.4627], ["C", 0.5, 0.8333, 0.4627], ["C", 0.5, 0.3333, 0.4627], ["C", 0.6667, 0.6667, 0.4627], ["C", 0.8333, 0.0, 0.4627], ["C", 0.6667, 0.1667, 0.4627], ["C", 0.8333, 0.5, 0.4627], ["C", 0.0, 0.8333, 0.4627], ["C", 0.0, 0.3333, 0.4627], ["Si", 0.1667, 0.6667, 0.4225], ["Si", 0.3333, 0.0, 0.4225], ["Si", 0.1667, 0.1667, 0.4225], ["Si", 0.3333, 0.5, 0.4225], ["Si", 0.5, 0.8333, 0.4225], ["Si", 0.5, 0.3333, 0.4225], ["Si", 0.6667, 0.6667, 0.4225], ["Si", 0.8333, 0.0, 0.4225], ["Si", 0.6667, 0.1667, 0.4225], ["Si", 0.8333, 0.5, 0.4225], ["Si", 0.0, 0.8333, 0.4225], ["Si", 0.0, 0.3333, 0.4225], ["C", 1.0, 0.5, 0.4093], ["C", 0.1667, 0.8333, 0.4093], ["C", 0.0, 0.0, 0.4093], ["C", 0.1667, 0.3333, 0.4093], ["C", 0.3333, 0.6667, 0.4093], ["C", 0.3333, 0.1667, 0.4093], ["C", 0.5, 0.5, 0.4093], ["C", 0.6667, 0.8333, 0.4093], ["C", 0.5, 1.0, 0.4093], ["C", 0.6667, 0.3333, 0.4093], ["C", 0.8333, 0.6667, 0.4093], ["C", 0.8333, 0.1667, 0.4093], ["Si", 1.0, 0.5, 0.369], ["Si", 0.1667, 0.8333, 0.369], ["Si", 0.0, 0.0, 0.369], ["Si", 0.1667, 0.3333, 0.369], ["Si", 0.3333, 0.6667, 0.369], ["Si", 0.3333, 0.1667, 0.369], ["Si", 0.5, 0.5, 0.369], ["Si", 0.6667, 0.8333, 0.369], ["Si", 0.5, 1.0, 0.369], ["Si", 0.6667, 0.3333, 0.369], ["Si", 0.8333, 0.6667, 0.369], ["Si", 0.8333, 0.1667, 0.369], ["C", 0.1667, 0.6667, 0.3555], ["C", 0.3333, 0.0, 0.3555], ["C", 0.1667, 0.1667, 0.3555], ["C", 0.3333, 0.5, 0.3555], ["C", 0.5, 0.8333, 0.3555], ["C", 0.5, 0.3333, 0.3555], ["C", 0.6667, 0.6667, 0.3555], ["C", 0.8333, 0.0, 0.3555], ["C", 0.6667, 0.1667, 0.3555], ["C", 0.8333, 0.5, 0.3555], ["C", 0.0, 0.8333, 0.3555], ["C", 0.0, 0.3333, 0.3555], ["H", 0.1667, 0.6667, 0.3328], ["H", 0.3333, 0.0, 0.3328], ["H", 0.1667, 0.1667, 0.3328], ["H", 0.3333, 0.5, 0.3328], ["H", 0.5, 0.8333, 0.3328], ["H", 0.5, 0.3333, 0.3328], ["H", 0.6667, 0.6667, 0.3328], ["H", 0.8333, 0.0, 0.3328], ["H", 0.6667, 0.1667, 0.3328], ["H", 0.8333, 0.5, 0.3328], ["H", 0.0, 0.8333, 0.3328], ["H", 0.0, 0.3333, 0.3328], ["Si", 0.9977, 0.5026, 0.0078], ["Si", 0.1668, 0.8367, 0.9997], ["Si", 0.9991, 0.9995, 0.9995], ["Si", 0.1681, 0.3365, 0.0005], ["Si", 0.3341, 0.6667, 1.0], ["Si", 0.3337, 0.1681, 0.9999], ["Si", 0.4964, 0.4993, 0.0002], ["Si", 0.6631, 0.8369, 0.9979], ["Si", 0.5022, 0.0042, 0.9988], ["Si", 0.6655, 0.3337, 0.0001], ["Si", 0.8254, 0.6691, 0.9964], ["Si", 0.8322, 0.1666, 0.0005], ["C", 0.1668, 0.6691, 0.0134], ["C", 0.3336, 0.0007, 0.0131], ["C", 0.1655, 0.1679, 0.0133], ["C", 0.3314, 0.5012, 0.0143], ["C", 0.497, 0.8357, 0.0131], ["C", 0.4993, 0.3338, 0.0139], ["C", 0.6636, 0.6686, 0.013], ["C", 0.8336, 0.0001, 0.0133], ["C", 0.666, 0.1675, 0.0138], ["C", 0.8316, 0.5041, 0.0129], ["C", 0.9979, 0.8319, 0.0124], ["C", 1.0, 0.3358, 0.0136], ["Si", 0.1676, 0.668, 0.0544], ["Si", 0.3337, 0.0004, 0.0533], ["Si", 0.1667, 0.1667, 0.0534], ["Si", 0.3338, 0.5005, 0.0538], ["Si", 0.5001, 0.8339, 0.0531], ["Si", 0.4996, 0.3331, 0.0535], ["Si", 0.6666, 0.6677, 0.0528], ["Si", 0.833, 0.9997, 0.0533], ["Si", 0.6662, 0.1659, 0.0536], ["Si", 0.8321, 0.5012, 0.054], ["Si", 0.999, 0.8332, 0.0529], ["Si", 0.9996, 0.3325, 0.0544], ["C", 0.1667, 0.5, 0.0669], ["C", 0.3333, 0.8333, 0.0669], ["C", 0.1667, 1.0, 0.0669], ["C", 0.3333, 0.3333, 0.0669], ["C", 0.5, 0.6667, 0.0669], ["C", 0.5, 0.1667, 0.0669], ["C", 0.6667, 0.5, 0.0669], ["C", 0.8333, 0.8333, 0.0669], ["C", 0.6667, 1.0, 0.0669], ["C", 0.8333, 0.3333, 0.0669], ["C", 0.0, 0.6667, 0.0669], ["C", 0.0, 0.1667, 0.0669], ["Si", 0.1667, 0.5, 0.1072], ["Si", 0.3333, 0.8333, 0.1072], ["Si", 0.1667, 1.0, 0.1072], ["Si", 0.3333, 0.3333, 0.1072], ["Si", 0.5, 0.6667, 0.1072], ["Si", 0.5, 0.1667, 0.1072], ["Si", 0.6667, 0.5, 0.1072], ["Si", 0.8333, 0.8333, 0.1072], ["Si", 0.6667, 1.0, 0.1072], ["Si", 0.8333, 0.3333, 0.1072], ["Si", 0.0, 0.6667, 0.1072], ["Si", 0.0, 0.1667, 0.1072], ["C", 0.1667, 0.6667, 0.1206], ["C", 0.3333, 0.0, 0.1206], ["C", 0.1667, 0.1667, 0.1206], ["C", 0.3333, 0.5, 0.1206], ["C", 0.5, 0.8333, 0.1206], ["C", 0.5, 0.3333, 0.1206], ["C", 0.6667, 0.6667, 0.1206], ["C", 0.8333, 0.0, 0.1206], ["C", 0.6667, 0.1667, 0.1206], ["C", 0.8333, 0.5, 0.1206], ["C", 0.0, 0.8333, 0.1206], ["C", 0.0, 0.3333, 0.1206], ["Si", 0.1667, 0.6667, 0.1608], ["Si", 0.3333, 0.0, 0.1608], ["Si", 0.1667, 0.1667, 0.1608], ["Si", 0.3333, 0.5, 0.1608], ["Si", 0.5, 0.8333, 0.1608], ["Si", 0.5, 0.3333, 0.1608], ["Si", 0.6667, 0.6667, 0.1608], ["Si", 0.8333, 0.0, 0.1608], ["Si", 0.6667, 0.1667, 0.1608], ["Si", 0.8333, 0.5, 0.1608], ["Si", 0.0, 0.8333, 0.1608], ["Si", 0.0, 0.3333, 0.1608], ["C", 1.0, 0.5, 0.1741], ["C", 0.1667, 0.8333, 0.1741], ["C", 0.0, 0.0, 0.1741], ["C", 0.1667, 0.3333, 0.1741], ["C", 0.3333, 0.6667, 0.1741], ["C", 0.3333, 0.1667, 0.1741], ["C", 0.5, 0.5, 0.1741], ["C", 0.6667, 0.8333, 0.1741], ["C", 0.5, 1.0, 0.1741], ["C", 0.6667, 0.3333, 0.1741], ["C", 0.8333, 0.6667, 0.1741], ["C", 0.8333, 0.1667, 0.1741], ["Si", 1.0, 0.5, 0.2144], ["Si", 0.1667, 0.8333, 0.2144], ["Si", 0.0, 0.0, 0.2144], ["Si", 0.1667, 0.3333, 0.2144], ["Si", 0.3333, 0.6667, 0.2144], ["Si", 0.3333, 0.1667, 0.2144], ["Si", 0.5, 0.5, 0.2144], ["Si", 0.6667, 0.8333, 0.2144], ["Si", 0.5, 1.0, 0.2144], ["Si", 0.6667, 0.3333, 0.2144], ["Si", 0.8333, 0.6667, 0.2144], ["Si", 0.8333, 0.1667, 0.2144], ["C", 0.1667, 0.6667, 0.2278], ["C", 0.3333, 0.0, 0.2278], ["C", 0.1667, 0.1667, 0.2278], ["C", 0.3333, 0.5, 0.2278], ["C", 0.5, 0.8333, 0.2278], ["C", 0.5, 0.3333, 0.2278], ["C", 0.6667, 0.6667, 0.2278], ["C", 0.8333, 0.0, 0.2278], ["C", 0.6667, 0.1667, 0.2278], ["C", 0.8333, 0.5, 0.2278], ["C", 0.0, 0.8333, 0.2278], ["C", 0.0, 0.3333, 0.2278], ["H", 0.1667, 0.6667, 0.2506], ["H", 0.3333, 0.0, 0.2506], ["H", 0.1667, 0.1667, 0.2506], ["H", 0.3333, 0.5, 0.2506], ["H", 0.5, 0.8333, 0.2506], ["H", 0.5, 0.3333, 0.2506], ["H", 0.6667, 0.6667, 0.2506], ["H", 0.8333, 0.0, 0.2506], ["H", 0.6667, 0.1667, 0.2506], ["H", 0.8333, 0.5, 0.2506], ["H", 0.0, 0.8333, 0.2506], ["H", 0.0, 0.3333, 0.2506], ["Y", 0.5852, 0.3992, 0.8214], ["O", 0.7555, 0.9516, 0.902], ["O", 0.5113, 0.5687, 0.7327], ["Y", 0.8279, 0.5039, 0.6474], ["O", 0.1831, 0.1963, 0.8545], ["O", 0.8375, 0.6738, 0.6198], ["O", 0.4931, 0.0216, 0.6175], ["O", 0.1723, 0.8324, 0.9646], ["N", 0.9554, 0.1572, 0.6798], ["O", 0.4776, 0.8529, 0.8627], ["Y", 0.5239, 0.222, 0.933], ["Y", 0.7437, 0.0515, 0.7071], ["O", 0.6212, 0.8332, 0.6848], ["N", 0.1527, 0.3426, 0.6232], ["Y", 0.2679, 0.0703, 0.8104], ["O", 0.176, 0.8799, 0.8478], ["Sc", 0.2907, 0.8583, 0.7594], ["Y", 0.7858, 0.7951, 0.6538], ["O", 0.337, 0.1684, 0.6177], ["N", 0.3267, 0.1641, 0.6739], ["O", 0.0119, 0.8594, 0.6798], ["O", 0.52, 0.9681, 0.7341], ["Y", 0.4295, 0.0943, 0.7084], ["O", 0.0628, 0.3817, 0.7964], ["Y", 0.3364, 0.3701, 0.6508], ["Y", 0.2716, 0.0638, 0.8776], ["N", 0.1051, 0.764, 0.7867], ["O", 0.2689, 0.496, 0.8504], ["N", 0.1999, 0.6483, 0.7352], ["Y", 0.2323, 0.6827, 0.8604], ["N", 0.3695, 0.3308, 0.8008], ["O", 0.2021, 0.9445, 0.7313], ["Y", 0.0055, 0.5399, 0.7635], ["N", 0.9737, 0.5299, 0.8487], ["O", 0.3325, 0.1652, 0.9655], ["Y", 0.4106, 0.6874, 0.7108], ["O", 0.0634, 0.2872, 0.9097], ["N", 0.9975, 0.535, 0.6794], ["Y", 0.6845, 0.5209, 0.7185], ["O", 0.2818, 0.5069, 0.6796], ["Sc", 0.615, 0.6628, 0.943], ["O", 0.8173, 0.7524, 0.7957], ["Y", 0.163, 0.9689, 0.6441], ["O", 0.405, 0.0133, 0.9063], ["Y", 0.6179, 0.7661, 0.8721], ["Y", 0.9747, 0.8481, 0.7607], ["Y", 0.6438, 0.1752, 0.7664], ["O", 0.8535, 0.2139, 0.8575], ["O", 0.4144, 0.0372, 0.7843], ["Y", 0.9588, 0.0872, 0.8759], ["O", 0.8377, 0.8954, 0.8493], ["N", 0.0477, 0.0526, 0.7953], ["Sc", 0.5028, 0.1774, 0.6432], ["O", 0.4779, 0.4938, 0.9662], ["O", 0.3598, 0.2609, 0.9097], ["Y", 0.5107, 0.8759, 0.6483], ["O", 0.6648, 0.3288, 0.6191], ["O", 0.1719, 0.8098, 0.6181], ["N", 0.6796, 0.8674, 0.6226], ["N", 0.1667, 0.639, 0.9085], ["Y", 0.0865, 0.0745, 0.7035], ["Sc", 0.8332, 0.9415, 0.8086], ["Y", 0.9787, 0.1848, 0.7647], ["O", 0.5851, 0.1027, 0.674], ["Y", 0.2512, 0.5053, 0.929], ["O", 0.0694, 0.9945, 0.9063], ["O", 0.9862, 0.4962, 0.6172], ["Y", 0.7399, 0.0633, 0.9385], ["O", 0.9011, 0.9866, 0.7343], ["Sc", 0.9573, 0.1605, 0.6362], ["O", 0.1607, 0.3396, 0.9663], ["Sc", 0.0992, 0.7238, 0.702], ["Sc", 0.8959, 0.3463, 0.8226], ["N", 0.9972, 0.0011, 0.6227], ["O", 0.9076, 0.6424, 0.7359], ["Y", 0.1741, 0.5867, 0.6463], ["N", 0.8624, 0.27, 0.7371], ["Y", 0.0511, 0.3813, 0.7038], ["O", 0.4988, 0.4917, 0.6199], ["O", 0.5099, 0.0188, 0.9637], ["Sc", 0.202, 0.3355, 0.8204], ["Y", 0.1691, 0.1783, 0.9372], ["O", 0.2968, 0.7914, 0.6772], ["O", 0.6994, 0.5666, 0.6741], ["Y", 0.9328, 0.3933, 0.891], ["Y", 0.3389, 0.8317, 0.9343], ["O", 0.6723, 0.3368, 0.9666], ["O", 0.5992, 0.5572, 0.8528], ["N", 0.6533, 0.8478, 0.9626], ["Y", 0.5982, 0.0953, 0.8697], ["O", 0.7796, 0.0956, 0.7943], ["N", 0.5395, 0.2926, 0.7366], ["N", 0.4718, 0.6039, 0.9078], ["N", 0.8113, 0.6681, 0.9606], ["Y", 0.379, 0.3575, 0.7523], ["Y", 0.9698, 0.7262, 0.8268], ["O", 0.76, 0.3758, 0.7971], ["O", 0.0075, 0.9964, 0.9646], ["O", 0.3182, 0.6614, 0.9657], ["O", 0.3606, 0.6909, 0.6183], ["Y", 0.3993, 0.4174, 0.8745], ["Y", 0.9979, 0.8129, 0.937], ["N", 0.7153, 0.2265, 0.9102], ["O", 0.1653, 0.2735, 0.732], ["N", 0.4761, 0.2027, 0.8504]]}, "structure_after_r2scan": {"lattice_angstrom": [[9.228, 5.328, 0.0], [-9.228, 5.328, 0.0], [0.0, 0.0, 46.978]], "sites_fractional": [["Si", 0.0013, 0.5003, 0.5822], ["Si", 0.1684, 0.8251, 0.5825], ["Si", 0.0065, 0.9972, 0.5853], ["Si", 0.1674, 0.3315, 0.5865], ["Si", 0.3409, 0.6689, 0.5833], ["Si", 0.3356, 0.1664, 0.5828], ["Si", 0.5016, 0.4999, 0.5855], ["Si", 0.6724, 0.841, 0.5869], ["Si", 0.4964, 0.9974, 0.5825], ["Si", 0.6688, 0.3342, 0.5837], ["Si", 0.8352, 0.6678, 0.5843], ["Si", 0.8338, 0.1651, 0.575], ["C", 0.1703, 0.6622, 0.569], ["C", 0.3323, 0.9982, 0.5693], ["C", 0.1687, 0.167, 0.5708], ["C", 0.3342, 0.4981, 0.5711], ["C", 0.505, 0.8363, 0.5701], ["C", 0.5033, 0.3339, 0.5704], ["C", 0.6681, 0.6694, 0.5718], ["C", 0.839, 0.0001, 0.5701], ["C", 0.6659, 0.1659, 0.5699], ["C", 0.8337, 0.5, 0.5701], ["C", 0.0022, 0.8309, 0.5702], ["C", 0.0018, 0.3329, 0.5698], ["Si", 0.1674, 0.666, 0.5296], ["Si", 0.3323, 0.9991, 0.5297], ["Si", 0.1673, 0.1669, 0.5306], ["Si", 0.3334, 0.499, 0.5307], ["Si", 0.5007, 0.8331, 0.5302], ["Si", 0.5007, 0.3343, 0.5302], ["Si", 0.6661, 0.6671, 0.5311], ["Si", 0.8345, 0.9991, 0.5293], ["Si", 0.6656, 0.1665, 0.5289], ["Si", 0.8328, 0.5006, 0.53], ["Si", 0.0006, 0.8332, 0.5302], ["Si", 0.0015, 0.3338, 0.5291], ["C", 0.1667, 0.5, 0.5165], ["C", 0.3333, 0.8333, 0.5165], ["C", 0.1667, 1.0, 0.5165], ["C", 0.3333, 0.3333, 0.5165], ["C", 0.5, 0.6667, 0.5165], ["C", 0.5, 0.1667, 0.5165], ["C", 0.6667, 0.5, 0.5165], ["C", 0.8333, 0.8333, 0.5165], ["C", 0.6667, 1.0, 0.5165], ["C", 0.8333, 0.3333, 0.5165], ["C", 0.0, 0.6667, 0.5165], ["C", 0.0, 0.1667, 0.5165], ["Si", 0.1667, 0.5, 0.4762], ["Si", 0.3333, 0.8333, 0.4762], ["Si", 0.1667, 1.0, 0.4762], ["Si", 0.3333, 0.3333, 0.4762], ["Si", 0.5, 0.6667, 0.4762], ["Si", 0.5, 0.1667, 0.4762], ["Si", 0.6667, 0.5, 0.4762], ["Si", 0.8333, 0.8333, 0.4762], ["Si", 0.6667, 1.0, 0.4762], ["Si", 0.8333, 0.3333, 0.4762], ["Si", 0.0, 0.6667, 0.4762], ["Si", 0.0, 0.1667, 0.4762], ["C", 0.1667, 0.6667, 0.4627], ["C", 0.3333, 0.0, 0.4627], ["C", 0.1667, 0.1667, 0.4627], ["C", 0.3333, 0.5, 0.4627], ["C", 0.5, 0.8333, 0.4627], ["C", 0.5, 0.3333, 0.4627], ["C", 0.6667, 0.6667, 0.4627], ["C", 0.8333, 0.0, 0.4627], ["C", 0.6667, 0.1667, 0.4627], ["C", 0.8333, 0.5, 0.4627], ["C", 0.0, 0.8333, 0.4627], ["C", 0.0, 0.3333, 0.4627], ["Si", 0.1667, 0.6667, 0.4225], ["Si", 0.3333, 0.0, 0.4225], ["Si", 0.1667, 0.1667, 0.4225], ["Si", 0.3333, 0.5, 0.4225], ["Si", 0.5, 0.8333, 0.4225], ["Si", 0.5, 0.3333, 0.4225], ["Si", 0.6667, 0.6667, 0.4225], ["Si", 0.8333, 0.0, 0.4225], ["Si", 0.6667, 0.1667, 0.4225], ["Si", 0.8333, 0.5, 0.4225], ["Si", 0.0, 0.8333, 0.4225], ["Si", 0.0, 0.3333, 0.4225], ["C", 1.0, 0.5, 0.4093], ["C", 0.1667, 0.8333, 0.4093], ["C", 0.0, 0.0, 0.4093], ["C", 0.1667, 0.3333, 0.4093], ["C", 0.3333, 0.6667, 0.4093], ["C", 0.3333, 0.1667, 0.4093], ["C", 0.5, 0.5, 0.4093], ["C", 0.6667, 0.8333, 0.4093], ["C", 0.5, 1.0, 0.4093], ["C", 0.6667, 0.3333, 0.4093], ["C", 0.8333, 0.6667, 0.4093], ["C", 0.8333, 0.1667, 0.4093], ["Si", 1.0, 0.5, 0.369], ["Si", 0.1667, 0.8333, 0.369], ["Si", 0.0, 0.0, 0.369], ["Si", 0.1667, 0.3333, 0.369], ["Si", 0.3333, 0.6667, 0.369], ["Si", 0.3333, 0.1667, 0.369], ["Si", 0.5, 0.5, 0.369], ["Si", 0.6667, 0.8333, 0.369], ["Si", 0.5, 1.0, 0.369], ["Si", 0.6667, 0.3333, 0.369], ["Si", 0.8333, 0.6667, 0.369], ["Si", 0.8333, 0.1667, 0.369], ["C", 0.1667, 0.6667, 0.3555], ["C", 0.3333, 0.0, 0.3555], ["C", 0.1667, 0.1667, 0.3555], ["C", 0.3333, 0.5, 0.3555], ["C", 0.5, 0.8333, 0.3555], ["C", 0.5, 0.3333, 0.3555], ["C", 0.6667, 0.6667, 0.3555], ["C", 0.8333, 0.0, 0.3555], ["C", 0.6667, 0.1667, 0.3555], ["C", 0.8333, 0.5, 0.3555], ["C", 0.0, 0.8333, 0.3555], ["C", 0.0, 0.3333, 0.3555], ["H", 0.1667, 0.6667, 0.3328], ["H", 0.3333, 0.0, 0.3328], ["H", 0.1667, 0.1667, 0.3328], ["H", 0.3333, 0.5, 0.3328], ["H", 0.5, 0.8333, 0.3328], ["H", 0.5, 0.3333, 0.3328], ["H", 0.6667, 0.6667, 0.3328], ["H", 0.8333, 0.0, 0.3328], ["H", 0.6667, 0.1667, 0.3328], ["H", 0.8333, 0.5, 0.3328], ["H", 0.0, 0.8333, 0.3328], ["H", 0.0, 0.3333, 0.3328], ["Si", 0.997, 0.5031, 0.0068], ["Si", 0.163, 0.8358, 0.9986], ["Si", 0.0008, 0.0019, 0.9985], ["Si", 0.1686, 0.3336, 0.9993], ["Si", 0.3327, 0.6656, 0.0001], ["Si", 0.338, 0.1669, 0.9999], ["Si", 0.4946, 0.4989, 0.9996], ["Si", 0.6588, 0.8321, 0.9981], ["Si", 0.4964, 0.9982, 0.9991], ["Si", 0.6673, 0.3356, 0.9995], ["Si", 0.8254, 0.6667, 0.9964], ["Si", 0.8284, 0.1659, 0.0057], ["C", 0.1657, 0.6693, 0.0129], ["C", 0.3308, 0.9976, 0.0133], ["C", 0.167, 0.1668, 0.0126], ["C", 0.3292, 0.4991, 0.0139], ["C", 0.4962, 0.8335, 0.0135], ["C", 0.501, 0.3352, 0.0134], ["C", 0.6625, 0.6668, 0.0128], ["C", 0.8329, 0.9996, 0.0125], ["C", 0.6619, 0.1658, 0.0138], ["C", 0.8313, 0.5033, 0.0133], ["C", 0.9963, 0.8335, 0.0118], ["C", 0.9994, 0.3349, 0.0127], ["Si", 0.1669, 0.6681, 0.054], ["Si", 0.3324, 0.9991, 0.0532], ["Si", 0.1675, 0.1665, 0.053], ["Si", 0.3335, 0.4998, 0.0535], ["Si", 0.4993, 0.8327, 0.0532], ["Si", 0.5002, 0.3339, 0.0532], ["Si", 0.6658, 0.6668, 0.0527], ["Si", 0.8329, 0.9991, 0.0536], ["Si", 0.6649, 0.1656, 0.0541], ["Si", 0.8324, 0.5014, 0.0539], ["Si", 0.9993, 0.8338, 0.0525], ["Si", 0.0002, 0.3334, 0.0546], ["C", 0.1667, 0.5, 0.0669], ["C", 0.3333, 0.8333, 0.0669], ["C", 0.1667, 1.0, 0.0669], ["C", 0.3333, 0.3333, 0.0669], ["C", 0.5, 0.6667, 0.0669], ["C", 0.5, 0.1667, 0.0669], ["C", 0.6667, 0.5, 0.0669], ["C", 0.8333, 0.8333, 0.0669], ["C", 0.6667, 1.0, 0.0669], ["C", 0.8333, 0.3333, 0.0669], ["C", 0.0, 0.6667, 0.0669], ["C", 0.0, 0.1667, 0.0669], ["Si", 0.1667, 0.5, 0.1072], ["Si", 0.3333, 0.8333, 0.1072], ["Si", 0.1667, 1.0, 0.1072], ["Si", 0.3333, 0.3333, 0.1072], ["Si", 0.5, 0.6667, 0.1072], ["Si", 0.5, 0.1667, 0.1072], ["Si", 0.6667, 0.5, 0.1072], ["Si", 0.8333, 0.8333, 0.1072], ["Si", 0.6667, 1.0, 0.1072], ["Si", 0.8333, 0.3333, 0.1072], ["Si", 0.0, 0.6667, 0.1072], ["Si", 0.0, 0.1667, 0.1072], ["C", 0.1667, 0.6667, 0.1206], ["C", 0.3333, 0.0, 0.1206], ["C", 0.1667, 0.1667, 0.1206], ["C", 0.3333, 0.5, 0.1206], ["C", 0.5, 0.8333, 0.1206], ["C", 0.5, 0.3333, 0.1206], ["C", 0.6667, 0.6667, 0.1206], ["C", 0.8333, 0.0, 0.1206], ["C", 0.6667, 0.1667, 0.1206], ["C", 0.8333, 0.5, 0.1206], ["C", 0.0, 0.8333, 0.1206], ["C", 0.0, 0.3333, 0.1206], ["Si", 0.1667, 0.6667, 0.1608], ["Si", 0.3333, 0.0, 0.1608], ["Si", 0.1667, 0.1667, 0.1608], ["Si", 0.3333, 0.5, 0.1608], ["Si", 0.5, 0.8333, 0.1608], ["Si", 0.5, 0.3333, 0.1608], ["Si", 0.6667, 0.6667, 0.1608], ["Si", 0.8333, 0.0, 0.1608], ["Si", 0.6667, 0.1667, 0.1608], ["Si", 0.8333, 0.5, 0.1608], ["Si", 0.0, 0.8333, 0.1608], ["Si", 0.0, 0.3333, 0.1608], ["C", 1.0, 0.5, 0.1741], ["C", 0.1667, 0.8333, 0.1741], ["C", 0.0, 0.0, 0.1741], ["C", 0.1667, 0.3333, 0.1741], ["C", 0.3333, 0.6667, 0.1741], ["C", 0.3333, 0.1667, 0.1741], ["C", 0.5, 0.5, 0.1741], ["C", 0.6667, 0.8333, 0.1741], ["C", 0.5, 1.0, 0.1741], ["C", 0.6667, 0.3333, 0.1741], ["C", 0.8333, 0.6667, 0.1741], ["C", 0.8333, 0.1667, 0.1741], ["Si", 1.0, 0.5, 0.2144], ["Si", 0.1667, 0.8333, 0.2144], ["Si", 0.0, 0.0, 0.2144], ["Si", 0.1667, 0.3333, 0.2144], ["Si", 0.3333, 0.6667, 0.2144], ["Si", 0.3333, 0.1667, 0.2144], ["Si", 0.5, 0.5, 0.2144], ["Si", 0.6667, 0.8333, 0.2144], ["Si", 0.5, 1.0, 0.2144], ["Si", 0.6667, 0.3333, 0.2144], ["Si", 0.8333, 0.6667, 0.2144], ["Si", 0.8333, 0.1667, 0.2144], ["C", 0.1667, 0.6667, 0.2278], ["C", 0.3333, 0.0, 0.2278], ["C", 0.1667, 0.1667, 0.2278], ["C", 0.3333, 0.5, 0.2278], ["C", 0.5, 0.8333, 0.2278], ["C", 0.5, 0.3333, 0.2278], ["C", 0.6667, 0.6667, 0.2278], ["C", 0.8333, 0.0, 0.2278], ["C", 0.6667, 0.1667, 0.2278], ["C", 0.8333, 0.5, 0.2278], ["C", 0.0, 0.8333, 0.2278], ["C", 0.0, 0.3333, 0.2278], ["H", 0.1667, 0.6667, 0.2506], ["H", 0.3333, 0.0, 0.2506], ["H", 0.1667, 0.1667, 0.2506], ["H", 0.3333, 0.5, 0.2506], ["H", 0.5, 0.8333, 0.2506], ["H", 0.5, 0.3333, 0.2506], ["H", 0.6667, 0.6667, 0.2506], ["H", 0.8333, 0.0, 0.2506], ["H", 0.6667, 0.1667, 0.2506], ["H", 0.8333, 0.5, 0.2506], ["H", 0.0, 0.8333, 0.2506], ["H", 0.0, 0.3333, 0.2506], ["Y", 0.6178, 0.3835, 0.8206], ["O", 0.811, 0.8744, 0.9106], ["O", 0.5251, 0.5402, 0.7306], ["Y", 0.8421, 0.4976, 0.6471], ["O", 0.2194, 0.1854, 0.8522], ["O", 0.8387, 0.6637, 0.6191], ["O", 0.4926, 0.0098, 0.6172], ["O", 0.1595, 0.8325, 0.9633], ["N", 0.967, 0.1229, 0.6797], ["O", 0.5299, 0.8407, 0.8614], ["Y", 0.5609, 0.1939, 0.933], ["Y", 0.7601, 0.0097, 0.7102], ["O", 0.6282, 0.808, 0.6832], ["N", 0.1485, 0.3248, 0.6231], ["Y", 0.299, 0.0568, 0.8095], ["O", 0.2148, 0.8663, 0.8464], ["Sc", 0.3017, 0.8237, 0.7588], ["Y", 0.7876, 0.7775, 0.6538], ["O", 0.3421, 0.1644, 0.6178], ["N", 0.3341, 0.1374, 0.6742], ["O", 0.0145, 0.829, 0.6782], ["O", 0.5369, 0.9364, 0.7328], ["Y", 0.4451, 0.0665, 0.7086], ["O", 0.0862, 0.3511, 0.7962], ["Y", 0.3385, 0.3434, 0.6498], ["Y", 0.3137, 0.0535, 0.8763], ["N", 0.1212, 0.7273, 0.7853], ["O", 0.3117, 0.4922, 0.8481], ["N", 0.2077, 0.6127, 0.7338], ["Y", 0.2768, 0.6751, 0.861], ["N", 0.4009, 0.3126, 0.7994], ["O", 0.2111, 0.9078, 0.7301], ["Y", 0.0123, 0.5046, 0.7629], ["N", 0.011, 0.5137, 0.8489], ["O", 0.3511, 0.1635, 0.9659], ["Y", 0.4195, 0.6584, 0.7098], ["O", 0.1167, 0.2865, 0.9061], ["N", 0.003, 0.5014, 0.679], ["Y", 0.6994, 0.4957, 0.7172], ["O", 0.2869, 0.4738, 0.6794], ["Sc", 0.6304, 0.6615, 0.9427], ["O", 0.8384, 0.7181, 0.7975], ["Y", 0.1648, 0.9535, 0.6438], ["O", 0.4379, 0.9917, 0.9038], ["Y", 0.658, 0.7429, 0.8728], ["Y", 0.9897, 0.8142, 0.761], ["Y", 0.6619, 0.1419, 0.7675], ["O", 0.8906, 0.1971, 0.8573], ["O", 0.4276, 0.0083, 0.7818], ["Y", 0.0096, 0.0832, 0.8735], ["O", 0.8718, 0.8861, 0.8506], ["N", 0.0661, 0.0156, 0.7941], ["Sc", 0.509, 0.1647, 0.6437], ["O", 0.4745, 0.4969, 0.9653], ["O", 0.4044, 0.2456, 0.9088], ["Y", 0.5137, 0.8641, 0.6487], ["O", 0.6708, 0.3226, 0.6191], ["O", 0.1747, 0.8061, 0.6165], ["N", 0.6944, 0.8752, 0.6224], ["N", 0.1952, 0.6223, 0.907], ["Y", 0.1029, 0.0428, 0.7042], ["Sc", 0.8544, 0.9085, 0.8091], ["Y", 0.9993, 0.1536, 0.7656], ["O", 0.5889, 0.0823, 0.6723], ["Y", 0.2846, 0.505, 0.9306], ["O", 0.1195, 0.0016, 0.9053], ["O", 0.9976, 0.4925, 0.6166], ["Y", 0.8018, 0.033, 0.9384], ["O", 0.9134, 0.9521, 0.7344], ["Sc", 0.9549, 0.1348, 0.6375], ["O", 0.1598, 0.3281, 0.9649], ["Sc", 0.1099, 0.6921, 0.7022], ["Sc", 0.9301, 0.3335, 0.8236], ["N", 0.0043, 0.9908, 0.6216], ["O", 0.9211, 0.6117, 0.7351], ["Y", 0.1812, 0.5527, 0.6466], ["N", 0.8784, 0.2364, 0.7377], ["Y", 0.0622, 0.3496, 0.7042], ["O", 0.4958, 0.4883, 0.6198], ["O", 0.4983, 0.005, 0.9644], ["Sc", 0.2425, 0.3326, 0.8195], ["Y", 0.2125, 0.1832, 0.9358], ["O", 0.3062, 0.7574, 0.6773], ["O", 0.7052, 0.5479, 0.673], ["Y", 0.9735, 0.3816, 0.8913], ["Y", 0.3265, 0.8226, 0.9352], ["O", 0.6856, 0.3359, 0.9662], ["O", 0.6292, 0.5366, 0.8536], ["N", 0.6543, 0.8433, 0.9628], ["Y", 0.6317, 0.0754, 0.8691], ["O", 0.793, 0.0485, 0.7918], ["N", 0.5594, 0.2672, 0.7353], ["N", 0.4971, 0.5885, 0.9067], ["N", 0.8136, 0.6609, 0.9609], ["Y", 0.3997, 0.3321, 0.7512], ["Y", 0.0074, 0.7063, 0.8268], ["O", 0.7899, 0.3501, 0.7966], ["O", 0.0026, 0.0099, 0.9628], ["O", 0.321, 0.6624, 0.9657], ["O", 0.3594, 0.6844, 0.6178], ["Y", 0.4274, 0.4047, 0.8754], ["Y", 0.9795, 0.8222, 0.9346], ["N", 0.7573, 0.1876, 0.9118], ["O", 0.1808, 0.2409, 0.7321], ["N", 0.5132, 0.1807, 0.8476]]}, "definitions": "The barrier for holes is the channel's valence edge less the insulator's, and that for electrons is the insulator's conduction edge less the channel's. By our own rule, the glass's valence edge passes over one filled level for every 20 anions, which in oxides usually puts it 0.2 to 0.7 eV under the highest, and with nitrogen can put it further. Its conduction edge passes over up to as many empty levels that are spread over fewer than ten atoms.", "run_times": ["r²SCAN and HSE06 on the channel's crystal (8 atoms): 8 s on 16 vCPUs (Intel Xeon).", "melt, quench and vibrations of the glass with PET-MAD, 6 runs (104 atoms): 663 to 1,874 s each on 4 vCPUs (AMD EPYC, Intel Xeon).", "r²SCAN relaxation of the glass in the DFT code, 6 runs (104 atoms): 215 to 1,528 s each on 16 vCPUs (Intel Xeon).", "levels of the glass in the DFT code, once with HSE06 and twice with dielectric-dependent PBE0, 6 runs (104 atoms): 352 to 509 s each on 16 vCPUs (Intel Xeon).", "melt and quench of the insulator on the channel with PET-MAD, 10 runs (273 atoms): 1,063 to 1,274 s each on 16 vCPUs (AMD EPYC, Intel Xeon).", "r²SCAN relaxation of the stack in the DFT code, 10 runs (369 atoms): 383 to 581 s each on 16 vCPUs (Intel Xeon)."]}